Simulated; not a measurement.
{"formula": "Pd8Au2Se", "space_group": "Imm2", "property": "relaxed structure and formation energy", "method": {"name": "r²SCAN", "program": "dft", "known_error": "On alloys and other crystals with few anions or none in our tests, it missed measured formation enthalpies by 0.05 eV per atom and volumes by 1.5% on average. Its competing phases and elements may have used any of our builds. Put on one zero, their energies agreed within 0.13 meV per atom in nine of ten, but about one magnetic run in fifty ended in another state."}, "notes": ["A learned potential took the relaxation's first steps, and DFT finished it. No distortion of lower symmetry was looked for, except any that an order of spins or orbitals brings, so the crystal may be unstable against one.", "The values with spin–orbit coupling rest on a further run, with no atom moved. All the others leave it out.", "The hull is built from a list of measured and predicted phases of these elements, in the same method. Most of those were relaxed by a learned potential and then loosely by DFT, which in a few left the potential's cell as it was.", "In our tests the cohesive energies of 22 transition metals missed by 0.4 eV per atom on average, and a compound carries its elements' errors in proportion.", "The states at the Fermi level are averaged over about 0.1 eV.", "A label such as Pd1 counts that element's sites, in the structure's order.", "The formation energy is relative to fcc Pd (ferromagnetic in r²SCAN, unlike the real metal; the moments lower that metal by about 10 meV per Pd atom), fcc Au and trigonal Se.", "Our list of phases has no other structure of this formula, so none was compared."], "structure": {"cell": {"a": 5.68, "b": 13.319, "c": 4.702}, "sites": [["Pd", "4c", 0.2584, 0, 0], ["Pd", "4d", 0, 0.1853, 0.0295], ["Pd", "8e", 0.2435, 0.3648, 0.0339], ["Au", "4d", 0, 0.3159, 0.5322], ["Se", "2a", 0, 0, 0.41]], "relaxed_in": "r²SCAN", "before_relaxation": {"source": "a calculated one from the Alexandria database", "space_group": "Imm2", "cell": {"a": 5.764, "b": 13.415, "c": 4.732}, "sites": [["Pd", "4c", 0.2583, 0, 0], ["Pd", "4d", 0, 0.184, 0.0271], ["Pd", "8e", 0.2431, 0.3645, 0.0318], ["Au", "4d", 0, 0.3157, 0.5301], ["Se", "2a", 0, 0, 0.4114]]}}, "values": {"formation_energy_eV_per_atom": -0.077, "energy_above_hull_meV_per_atom": 42, "cohesive_energy_eV_per_atom": 3.91, "band_gap_eV": 0.0, "states_at_fermi_level_per_eV_per_atom": 0.46, "unenhanced_sommerfeld_coefficient_mJ_per_K2_per_mol_of_atoms": 1.09, "density_g_per_cm3": 12.36, "volume_Å3_per_atom": 16.17, "magnetic_order": "none", "formation_energy_with_spin_orbit_eV_per_atom": -0.079, "band_gap_with_spin_orbit_eV": 0.0, "states_at_fermi_level_with_spin_orbit_per_eV_per_atom": 0.48, "dimensions_of_bonding": 3, "is_polar": true, "nearest_neighbours_Å": {"Pd–Se": 2.39, "Pd–Pd": 2.74, "Pd–Au": 2.8}, "neighbours": {"Pd1": "2 Se at 2.42 and 3.14 Å, 8 Pd at 2.74 to 3.09 Å and 2 Au at 2.81 Å", "Pd2": "8 Pd at 2.76 to 2.87 Å, 4 Au (2 at 2.84, 1 at 2.91 and 1 at 2.93 Å) and 1 Se at 3.05 Å", "Pd3": "1 Se at 2.39 Å, 7 Pd at 2.76 to 3.09 Å and 3 Au (1 at 2.80 and 2 at 2.81 Å)", "Au": "12 Pd at 2.80 to 2.93 Å [anticuboctahedron]", "Se": "10 Pd (6 at 2.39 to 2.42 and 4 at 3.05 to 3.14 Å) [distorted SePd₆ trigonal prism]"}, "lowest_mixture_of_other_formulas": [{"formula": "Pd4Se", "space_group": "P-42_1c", "share_of_atoms": 0.455, "formation_energy_eV_per_atom": -0.174, "structure_is_from": "the Materials Project"}, {"formula": "Pd3Au", "space_group": "Pm-3m", "share_of_atoms": 0.364, "formation_energy_eV_per_atom": -0.055, "structure_is_from": "the Materials Project"}, {"formula": "PdAu", "space_group": "I4_1/amd", "share_of_atoms": 0.182, "formation_energy_eV_per_atom": -0.111, "structure_is_from": "our own calculations"}], "energy_above_that_mixture_meV_per_atom": 42}, "notes_on_the_results": {"notes": ["No lower state came from starting with parallel spins."]}, "run_times": {"relaxation_and_ground_state": ["The learned potential PET-MAD, first guess at the structure, which DFT may not use (11 atoms): 19 s on 4 vCPUs (Intel Xeon).", "r²SCAN single point, 5 runs (11 atoms): from 29 s (200 k-points, light settings) to 75 s (480 k-points) on 4 vCPUs (Intel Xeon), summing to 4.2 min.", "r²SCAN relaxation, 2 runs (11 atoms): 28 s (480 k-points, 4 steps) and 32 s (240 k-points, 5 steps) on 16 vCPUs (Intel Xeon).", "r²SCAN single point with band energies (11 atoms, 240 k-points, bands at 220 k-points): 43 s on 16 vCPUs (Intel Xeon).", "r²SCAN single point with density of states (11 atoms, 135 k-points, 1,080-point k-mesh for the density of states): 12 s on 16 vCPUs (AMD EPYC).", "r²SCAN+SOC single point with density of states (11 atoms, 135 k-points, 1,080-point k-mesh for the density of states): 71 s on 16 vCPUs (Intel Xeon).", "Together these used 68 vCPU-minutes."]}}